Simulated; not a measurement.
{"material": "amorphous La₅₉Hf₃₁Pb₅Te₅ oxide", "nominal_atomic_percent": {"Hf": 11.68, "La": 22.22, "O": 62.34, "Pb": 1.88, "Te": 1.88}, "how_its_cells_were_made": "The learned potential PET-MAD-S 1.6 cooled 6 melts of about 99 atoms (starting temperature 4200 to 4500 K) at 93 to 290 K/ps, with its pressure corrected to DFT's, to 45% of their starting temperature, and then to 300 K in a few ps. VASP, in r²SCAN+rVV10 without spin, then relaxed each glass's atoms and volume at 0 K. Springs kept the hot anions from pairing. So fast a quench leaves more disorder than a real glass has, and the composition may really crystallise or unmix.", "cell": "Number 4 of 6. One cell's values scatter about the glass's.", "atoms_in_the_cell": {"Hf": 11, "La": 22, "O": 61, "Pb": 2, "Te": 2}, "structure": {"method": "A learned potential's quench, last relaxed in r²SCAN+rVV10 by our DFT code.", "cubic_cell_side_angstrom": 11.596, "positions_angstrom": {"Hf": [[4.67, 7.5, 1.99], [3.65, 1.12, 7.73], [8.68, 8.99, 8.14], [4.35, 4.94, 0.15], [3.07, 9.01, 7.29], [11.22, 5.06, 7.6], [6.33, 1.45, 1.53], [6.72, 9.41, 2.95], [7.73, 0.27, 9.49], [8.91, 4.4, 5.51], [0.12, 8.23, 7.52]], "La": [[6.08, 7.84, 10.27], [2.09, 6.93, 4.89], [9.71, 7.62, 4.53], [4.02, 11.46, 3.91], [0.37, 10.91, 10.02], [3.82, 3.86, 3.3], [5.88, 10.25, 7.15], [0.1, 10.53, 4.59], [10.03, 2.07, 3.18], [2.27, 7.19, 10.0], [1.58, 1.06, 1.58], [1.23, 8.89, 1.66], [3.74, 4.84, 7.53], [0.65, 5.03, 1.86], [7.71, 5.01, 8.75], [1.28, 2.76, 5.44], [5.75, 2.61, 10.05], [5.97, 6.81, 5.65], [9.87, 2.57, 11.1], [1.54, 3.05, 9.68], [10.27, 7.29, 10.9], [9.21, 10.7, 1.14]], "O": [[1.41, 4.11, 7.5], [10.82, 3.96, 9.31], [8.31, 7.3, 9.41], [9.5, 4.91, 0.42], [6.02, 5.12, 10.57], [6.94, 11.18, 2.01], [4.11, 7.08, 0.01], [0.78, 6.85, 0.24], [9.44, 0.14, 10.49], [4.02, 5.39, 5.24], [3.05, 5.05, 10.07], [4.27, 0.67, 1.52], [6.05, 7.58, 3.47], [6.42, 8.42, 0.96], [2.77, 7.28, 2.63], [8.25, 11.06, 7.56], [11.35, 1.13, 4.92], [2.68, 4.04, 1.11], [10.89, 0.01, 2.32], [1.34, 9.14, 6.12], [5.49, 0.58, 8.61], [4.18, 8.37, 5.78], [11.57, 6.65, 6.2], [5.66, 1.94, 3.47], [0.03, 6.65, 8.91], [6.39, 1.06, 6.03], [2.48, 7.0, 7.54], [10.75, 3.81, 5.92], [9.4, 7.02, 2.0], [7.39, 3.69, 6.7], [3.8, 2.78, 8.92], [4.49, 8.86, 8.74], [1.99, 10.62, 0.15], [8.37, 1.9, 1.43], [6.3, 10.34, 4.72], [4.54, 9.59, 2.43], [6.56, 0.68, 11.16], [7.38, 8.39, 6.76], [10.11, 9.05, 6.47], [10.86, 9.34, 0.23], [8.04, 5.92, 4.58], [7.99, 2.34, 9.44], [1.9, 10.72, 3.22], [8.71, 9.47, 3.37], [5.34, 3.08, 0.67], [3.62, 2.38, 6.21], [2.56, 1.87, 3.56], [0.15, 8.22, 3.61], [1.58, 4.67, 3.93], [9.86, 4.61, 3.27], [1.83, 0.95, 8.48], [10.49, 9.06, 9.04], [1.54, 9.2, 8.77], [5.8, 5.84, 7.86], [3.65, 10.97, 6.63], [4.97, 5.49, 1.99], [0.4, 1.49, 10.95], [7.29, 9.81, 9.49], [11.46, 2.87, 1.62], [9.25, 5.58, 7.13], [8.04, 2.72, 4.48]], "Pb": [[8.26, 11.45, 5.27], [4.42, 10.54, 0.23]], "Te": [[6.27, 2.73, 5.26], [8.57, 5.36, 2.04]]}}, "density": {"method": "The volume that VASP's r²SCAN+rVV10 gave after the learned potential's quench.", "known_error": "It was 4% from the measured density (root mean square) in 45 oxide glasses and dense films.", "g_per_cm3": 7.1}, "thermal_conductivity": {"method": "Calculated by the harmonic theory of Allen and Feldman, in r²SCAN+rVV10 without spin, by our plane-wave PAW DFT code. That relaxed the cell's atoms again at its volume, to 0.003 eV/Å, and found its force constants by perturbation theory, at 500 eV and Γ. They were interpolated to 4×4×4 wavevectors, with the long-ranged forces of the Born charges. A mode's diffusivity sums its couplings to the others by the heat flux, and we gave that sum's delta function a Gaussian's standard deviation of 0.87 meV, which is four spacings of the lower half of the modes. The modes have Bose–Einstein statistics, and the structure is frozen at every temperature. Anharmonicity, the long free paths of sound waves, any electrons' heat and a film's interfaces are left out.", "known_error": "It usually reads low, and it failed its check on films. For about 55 bulk oxide glasses at room temperature, it gave a median 0.8 of the measured value, and 0.65 to 1.1 for eight in ten. About a quarter of those were measured as diffusivities, which we multiplied by our own heat capacities. For 19 oxide and nitride films the median was 0.8 too, but that range was 0.5 to 1.6, and it predicted the changes between one laboratory's films no better than assuming none. In–Zn and In–Ga–Zn oxides read 0.45 to 0.75, and no oxide of Hf or Zr could be checked. Other temperatures are nearly unchecked, and the cold values can be much lower still, as Si₃N₄'s was at 100 K.", "at_300_k_w_per_m_k": 0.666, "along_x_y_and_z_at_300_k_w_per_m_k": [0.662, 0.688, 0.647], "by_temperature_w_per_m_k": {"100 K": 0.375, "150 K": 0.494, "200 K": 0.575, "250 K": 0.629, "300 K": 0.666, "400 K": 0.709, "500 K": 0.732, "600 K": 0.745}}, "dielectric_response": {"method": "Perturbation theory in r²SCAN+rVV10 by our DFT code, on a shifted 2×2×2 mesh, with the ions' part from the harmonic modes at Γ. One soft mode can dominate that part in a cell.", "known_error": "These weren't themselves checked against measurements. In 356 oxide cells both constants were a median 2% above those of a method in VASP, whose static constant erred by about 25% against measured oxides. That one was 1.6 to 1.8 times too high for five of nine films with much La or Zr, and only 0.4 to 0.6 of the four highest measured constants, those of Nb₂O₅, SrTa₂O₆, LaLuO₃ and a bismuth borate.", "electronic_dielectric_constant": 4.28, "static_dielectric_constant": 23.3, "mean_born_charges_e": {"Hf": 4.79, "La": 4.15, "O": -2.57, "Pb": 2.75, "Te": 3.63}}, "notes_on_the_results": {"remarks": ["1 of the 6 melts showed Bragg peaks at first, and ended amorphous only when cooled again, faster."]}, "run_times": ["r²SCAN+rVV10 relaxation, perturbation theory with a field and Allen–Feldman sums in our DFT code (98 atoms): 798 s on 16 vCPUs (AMD EPYC)."]}